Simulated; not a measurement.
{"formula": "PaVI6", "space_group": "P-31m", "property": "magnetic ground state among collinear orders", "method": {"name": "r²SCAN+U+rVV10 (U = 1 eV on V)", "program": "dft", "known_error": "On oxides and halides with a U in our tests, it told rightly whether a magnet has a net moment or is an antiferromagnet in 158 of 184, missed measured ordered moments by 0.3 μB on average, and gave an order to 10 of 11 that really have none."}, "notes": ["The moments are spins alone, and a site's is that within a sphere whose radius is about 0.4 of its atom's shortest bond.", "The values with spin–orbit coupling rest on a further run, with no atom moved and the spins started along c. All the others leave it out.", "Few compounds of Pa have been made, so a missing competing phase is likelier than usual.", "A partly filled 5f shell has several states in r²SCAN, and a calculation can end in one that is up to 0.1 eV per atom above the lowest, with another gap and another ranking of the magnetic orders.", "The moments on protactinium are the spins alone, without the orbital moment, which opposes the spin and is usually as large or larger. The real moments on protactinium, and their order, may be quite different, or they may vanish.", "r²SCAN puts the filled 5f levels of protactinium too high and the empty ones too low, so the real gap may be much wider than r²SCAN's, as it was by 1.5 to 2 eV in our tests of three dioxides.", "With spin–orbit coupling a gap in r²SCAN+U+rVV10 is usually too narrow, so it needn't be nearer the real one than the gap without."], "caution": "Some of these results are doubtful; see the notes after them.", "values": {"magnetic_order": "ferromagnetic", "kind_of_order_is_decided_in_this_method": false, "net_moment_μB_per_formula_unit": 4.0, "magnetisation_T": 0.14, "site_moments_μB": {"Pa": 1.07, "V": 2.65}, "with_spin_orbit": {"sizes_of_spin_moments_μB": {"Pa": 0.99, "V": 2.65}, "net_spin_moment_μB_per_formula_unit": 3.94}, "without_it_on_the_same_k_points": {"sizes_of_spin_moments_μB": {"Pa": 1.07, "V": 2.65}, "net_spin_moment_μB_per_formula_unit": 4.0}, "list_of_orders": [{"order": "parallel spins", "energy_meV_per_magnetic_atom": 0}, {"order": "spins opposed in none of the Pa–V pairs at 3.55 Å and 2/3 of the Pa–Pa pairs at 7.29 Å", "energy_meV_per_magnetic_atom": 0.3}, {"order": "spins opposed in half of the Pa–V pairs at 3.55 Å and none of the Pa–Pa pairs at 7.29 Å", "energy_meV_per_magnetic_atom": 2.2}, {"order": "spins opposed in all of the Pa–V pairs at 3.55 Å and 2/3 of the Pa–Pa pairs at 7.29 Å", "energy_meV_per_magnetic_atom": 4.8}, {"order": "Pa opposed to V (spins opposed in all of the Pa–V pairs at 3.55 Å and none of the Pa–Pa pairs at 7.29 Å)", "energy_meV_per_magnetic_atom": 5.4}]}, "structure": {"cell": {"a": 7.289, "c": 7.098}, "sites": [["Pa", "1a", 0, 0, 0], ["V", "1b", 0, 0, 0.5], ["I", "6k", 0.3237, 0, 0.2671]], "relaxed_in": "r²SCAN+U+rVV10 (U = 1 eV on V)", "starting_structure": "a guess, made by putting other elements into another crystal's structure, and relaxing or resizing it with learned potentials"}, "ground_state": {"method": "r²SCAN+U+rVV10", "program": "dft", "energy_above_hull_meV_per_atom": 4}, "notes_on_the_results": {"notes": ["By their coarse meshes of k-points, the list's energies can be several meV off.", "The crystal's relaxation began in space group C2/m with 8 atoms in the primitive cell, and ended within 0.03 Å of the higher symmetry of space group P-31m.", "The magnetic order is undecided, since the lowest states are too close to rank with confidence. One of them has opposed spins and no net moment, and the values are for another.", "This is the lowest state found from 11 collinear starts. The list's distances and energies, per Pa or V atom, are from rougher runs with fewer k-points, on the structure relaxed from parallel spins. With the two compared states relaxed and with the full k-points, the best other state lies 0.3 meV per Pa or V atom higher. The list leaves out further states, from +2.5 up."]}}